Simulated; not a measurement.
{"formula": "NH4NiGa2(PO4)3·2H2O", "space_group": "C2/c", "property": "band gap", "method": {"name": "HSE06, without phonons or spin–orbit coupling", "program": "dft", "known_error": "In our tests on 44 magnetic insulators of 3d metals, HSE06 missed the measured gap, mostly an edge of absorption, by 0.7 eV on average, and was usually too wide."}, "notes": ["The least direct gap is taken within one spin.", "Excitations within a partly filled d shell can absorb light far below this gap.", "Coordinates of k are in the reciprocal axes of the conventional cell.", "The remaining notes are on the crystal's structure and ground state.", "r²SCAN+U can choose the wrong magnetic order, or give one to a crystal that really has none."], "caution": "The crystal's structure or ground state is in some doubt; see the notes after the results.", "values": {"band_gap_eV": 5.95, "gap_type": "between opposite spins", "valence_top_at": "Γ", "conduction_bottom_at": "zone-boundary point k = (0.5, 0.5, −0.5)", "least_direct_gap_eV": 6.04, "least_direct_gap_at": "Γ", "sizes_of_the_largest_moments_within_atomic_spheres_μB": {"Ni": 1.74}}, "structure": {"cell": {"a": 13.309, "b": 10.105, "c": 8.89, "beta": 107.51}, "sites": [["N", "4e", 0, 0.127, 0.25], ["H", "8f", 0.0373, 0.1867, 0.3422], ["H", "8f", 0.0523, 0.0655, 0.2184], ["H", "8f", 0.1404, 0.2756, 0.0438], ["H", "8f", 0.1456, 0.1276, 0.9934], ["Ni", "4e", 0, 0.7754, 0.25], ["Ga", "8f", 0.171, 0.4261, 0.5683], ["P", "4e", 0, 0.5008, 0.25], ["P", "8f", 0.211, 0.1267, 0.6797], ["O", "8f", 0.0575, 0.4085, 0.3853], ["O", "8f", 0.073, 0.4012, 0.6994], ["O", "8f", 0.1001, 0.1011, 0.687], ["O", "8f", 0.0987, 0.2036, 0.9814], ["O", "8f", 0.2053, 0.4086, 0.1609], ["O", "8f", 0.2274, 0.0411, 0.5458], ["O", "8f", 0.2365, 0.2724, 0.657]], "relaxed_in": "r²SCAN+U (U = 2.4 eV on Ni)", "starting_structure": "a calculated one from the Materials Project"}, "ground_state": {"method": "r²SCAN+U", "program": "dft", "energy_above_hull_meV_per_atom": 0, "band_gap_eV": 4.65, "magnetic_order": "ferromagnetic", "kind_of_order_is_decided_in_this_method": false}, "notes_on_the_results": {"notes": ["The valence top is in the majority spin, and the conduction bottom in the other.", "The remaining notes are on the crystal's structure and ground state.", "The magnetic order is undecided, since the lowest states are too close to rank with confidence.", "The gap depends on the order: in r²SCAN+U and on the same k-points, another state, with opposed spins and no net moment, has a gap that is 0.05 eV wider."]}, "run_times": {"this_property": ["HSE06 single point with band energies (58 atoms, 12 k-points, bands at 3 k-points, spin-polarised): 1.8 min on 16 vCPUs (AMD EPYC)."]}}